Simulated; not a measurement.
{"formula": "YRhPtSi2", "space_group": "I-4m2", "property": "orbital make-up of the electronic states", "method": {"name": "r²SCAN, with Löwdin's projections of the states", "program": "our DFT code", "known_error": "In our tests on 61 crystals, our DFT code and VASP agreed within 0.05 eV on a centre and 1 point on a share nine times in ten, but another choice of orbitals often changes a share by 10 to 60% of itself, and typically moves a centre by 0.1 eV, or by 0.3 for an early metal's d and 0.7 for a metal's p."}, "notes": ["Our DFT code projects the states on free atoms' orbitals, made orthogonal by Löwdin's method, and our own script averages over energy, so counts and shares are approximate.", "A shell's centre is the mean energy of the middle 80% of its filled states, over all its element's atoms, and its marks are the means around their 10% and 90% points. Its count includes its share of the bonds, so a formally empty shell has one too.", "Energies are from the Fermi level, and states are counted down to −12 eV, or −17 for Y 4d and Si 3p. A shell may have gaps between its marks, so its centre is a mean and needn't be a level. Weight in a distant band can pull a mark far out, and the centre too.", "Densities of states are of both spins, and are converged to about 5%, except beside narrow peaks and in dips. Those at the Fermi level are averaged over about 0.1 eV, so beside a steep edge they take in its tail.", "The rest of the states lies in shells that aren't named, such as most elements' outer s, or in no orbital, as between the atoms. Most metals' empty p shells aren't projected on, so their neighbours' counts and shares take in part of that weight.", "The d shell of Y is wide enough to take in part of the neighbours' states, so its weight in the filled states and at the Fermi level can be too high.", "These states are calculated without spin–orbit coupling, which would split Pt 5d."], "caution": "The crystal's structure or ground state is in some doubt; see the notes after the results.", "structure": {"cell": {"a": 4.042, "c": 10.083}, "sites": [["Y", "2a", 0, 0, 0], ["Rh", "2c", 0, 0.5, 0.25], ["Pt", "2d", 0, 0.5, 0.75], ["Si", "4e", 0, 0, 0.3835]], "relaxed_in": "r²SCAN", "starting_structure": "a calculated one from the Alexandria database"}, "values": {"filled_shells": {"Y 4d": {"electrons_per_atom": 2.1, "centre_eV": -3.05, "lower_mark_eV": -8.4, "upper_mark_eV": -0.4}, "Rh 4d": {"electrons_per_atom": 8.4, "centre_eV": -3.39, "lower_mark_eV": -6.0, "upper_mark_eV": -1.5}, "Pt 5d": {"electrons_per_atom": 8.9, "centre_eV": -4.78, "lower_mark_eV": -6.7, "upper_mark_eV": -2.4}, "Si 3p": {"electrons_per_atom": 2.9, "centre_eV": -4.38, "lower_mark_eV": -7.5, "upper_mark_eV": -1.2}}, "states_at_the_fermi_level_per_eV_per_atom": 0.48, "mean_states_per_eV_per_atom_in_ranges_from_the_fermi_level": {"−1.5 to 0 eV": 0.39, "−0.3 to 0 eV": 0.45, "0 to 0.3 eV": 0.52, "0 to 1.5 eV": 0.42}, "shares_at_the_fermi_level_percent": {"Rh 4d": 26, "Y 4d": 26, "Si 3p": 25, "Pt 5d": 15, "the rest": 8}, "states_at_the_fermi_level_per_eV_per_atom_of_its_element": {"Y 4d": 0.63, "Rh 4d": 0.63, "Pt 5d": 0.35, "Si 3p": 0.29}}, "ground_state": {"method": "r²SCAN", "program": "our DFT code", "energy_above_hull_meV_per_atom": 48, "magnetic_order": "none"}, "notes_on_the_results": {"notes": ["Within 1.5 eV of the Fermi level the density of states, per eV and atom and averaged over about 0.1 eV, is highest (0.60) at +0.40 eV. Within 1.5 eV of the Fermi level it is lowest (0.22) at the upper end of that range.", "The remaining notes are on the crystal's structure and ground state.", "The crystal lies 48 meV per atom above another structure of this formula, one built by analogy with a form of YIrPtSi₂, in space group P4/nmm."]}, "run_times": {"this_property": ["Our DFT code, r²SCAN single point with density of states (5 atoms, 10×10×10 k-mesh, 18×18×18 k-mesh for the density of states): 89 s on 4 vCPUs (Intel Xeon)."]}}